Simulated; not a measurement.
{"what": "Modifying a surface, as before an etch: added Br, on bare InP(110)", "coverage": "8 Br atoms in the cell, which is 5.4 per nm², or 4/3 for each (1×1) cell of the unreconstructed face", "series": "The coverage changes, through 2, 4, 6, 8, 12, 16, 18 and 24 in the cell.", "method": "Plane-wave PAW DFT in our DFT code, with a smooth cutoff centred on 570 eV, a Γ-centred 3×3 mesh, a dipole correction, and Gaussian smearing of 0.02 eV, extrapolated to zero. Slabs and gases were relaxed in r²SCAN+rVV10. RPBE, rev-vdW-DF2 and HSE06 are single points on the r²SCAN+rVV10 structures and lattice, and of those only rev-vdW-DF2 has dispersion. The cell keeps the untreated lattice, so a modified layer can be strained. Energies have no zero-point, thermal or spin–orbit terms, and none is a barrier. Each slab's energy had a search for lower electronic states, spin-polarised ones included (a lighter one in HSE06). Each gas is the lowest of a few shapes, in each functional's own lowest spin, which needn't be the measured ground state.", "starting_surface": "In₃₀P₃₀, over 147.0 Å². The slab was cut from the bulk crystal, with 5 atomic layers and a bare, relaxed back. The lowest 2 are held.", "search": "Basin hopping with short anneals, on the learned potentials PET-MAD-XS and PET-MAD-S (1.6), which have no spin, tried 7,425 structures, with the added atoms on the surface, in its bonds and beneath it. From the lowest, 200 more were tried on another learned potential. The lowest structures on like materials, at a lower coverage (repeated at other sites), at a neighbouring coverage (after a further search) and with other added elements were also tried here, first on a learned potential. The structure shown was missed by this coverage's own search, and found by a further search from a neighbouring coverage's lowest. The surface's own atoms could move, but none was added or lost. A structure didn't count if a molecule had come off, if two like added atoms had bonded, if one lay among the held atoms, or if it stood over 6 Å above the starting top. DFT calculated 25 of them and relaxed 15, with PET-MAD-S choosing the optimiser's steps. The lowest in this cell needn't be the real surface's form, nor one that it can reach.", "known_errors": "This kind's check against measurements passed for structures, and missed for energies and levels. In r²SCAN+rVV10, 25 bond lengths of adatoms on metals, Si and Ge were off by a mean 1.3% (0.03 Å), and the commonest site was right in all 30 layers, though for I on Ni(100) the lowest structure was a rebuilt one, and not the measured overlayer. It overbound H, O, Cl and I on metals by a mean 12% of the bond to the free atom (0.41 eV in 14 cases, against a mark of 8%), and by 28% in the four with a halogen. On those 14, rev-vdW-DF2 erred by 12% and RPBE by 5%. They take the lowest calculated coverage, which can be below the measured one. In r²SCAN+rVV10, eight changes of a work function, ionisation energy or electron affinity were off by a mean 38% (0.51 eV, against a mark of 25%), and 11 of 12 measured signs were right. The largest error was 87% (2.6 eV), for O on diamond, where the search found a rebuilt layer that the real surface needn't have. No binding energy was checked on a semiconductor. Against nine measured enthalpies of reactions among main-group gases, the bare electronic energies were off by a mean 2% (0.16 eV) in r²SCAN+rVV10, 8% in RPBE, 5% in rev-vdW-DF2 and 2% in HSE06. Against four of tungsten's fluorides, which also lack spin–orbit coupling, r²SCAN+rVV10 overbound by a mean 7% (0.9 eV). Removal energies haven't been checked against measurements, and aren't etch rates. They can jump by several eV between coverages, with how well the hole heals. Of about 1,600 whose remaining atoms another calculation also reached, a fifth were over 10% lower with the rest in its lowest known form. RPBE's removal energies can be far below the others'. In one test each on Si, TiN and HfO₂, relaxing the slabs in RPBE at its own volume raised them by 1, 5 and 19% (up to 0.65 eV), which closed under a fifth of that difference. A second search, twice as hard and from another seed, ended over 0.05 eV a cell above or below the first in 3 of 78 plain overlayers, and in 33 of 76 rebuilt layers. Those 33 differed by a median 3% of the mean reaction energy (0.04 eV), and four by over 10%. On the same structures and one k-point, VASP differed from our DFT code by a mean 0.7% in both 173 reaction energies (0.01 eV) and 100 removal energies (0.03 eV). Lower structures can still have been missed. A rebuilt layer's shift of levels depends on the structure that its search ended in, which all the methods share. In 76 such layers a second search moved it by a mean 22% (0.24 eV) in r²SCAN+rVV10, and by up to 2 eV, with a change of sign. It moved 78 plain overlayers' shifts by a mean 4%, and seven of those by 0.05 to 0.5 eV.", "lowest_structure_in_r²SCAN+rVV10": "Back bonds broken in the cell: 10. Added atoms that lie beneath a neighbour: 0. Atoms other than H, N, O, S and halogens that lie over 1.2 Å from the starting places that they best match: 3 In (up to 3.9 Å; 1 lifted by over 1.5 Å, and at most 2.2) and 3 P (up to 6.2 Å). New bonds among the surface's own atoms: 3 In–P, 5 P–P and 1 In–In.", "reaction_energies_eV (negative is downhill)": [{"reaction": "1/2 Br₂(g) → Br(surface)", "mean_from_the_starting_surface": {"r²SCAN+rVV10": -1.81, "RPBE": -1.3, "rev-vdW-DF2": -1.63, "HSE06": -1.55}, "methods_on_its_sign": "they agree", "mean_from_6_to_8_in_the_cell": {"r²SCAN+rVV10": -1.72, "RPBE": -1.2, "rev-vdW-DF2": -1.44, "HSE06": -1.51}}, {"reaction": "Br(g) → Br(surface)", "mean_from_the_starting_surface": {"r²SCAN+rVV10": -2.98, "RPBE": -2.41, "rev-vdW-DF2": -2.87, "HSE06": -2.69}, "methods_on_its_sign": "they agree"}, {"reaction": "HBr(g) → Br(surface) + 1/2 H₂(g)", "mean_from_the_starting_surface": {"r²SCAN+rVV10": -1.29, "RPBE": -0.82, "rev-vdW-DF2": -1.19, "HSE06": -1.01}, "methods_on_its_sign": "they agree"}], "taking_off_an_atom": {"about": "The energy to take one atom of the surface into the gas, alone or with ligands from within 5 Å. PET-MAD-S ranked up to 12 unlike atoms that have enough within that reach, mostly with only their own and the nearest others, and DFT relaxed what the easiest of those left behind. That had no further search, so each value is an upper bound on its reaction's energy in this cell. A lone atom was taken from a modified site. Bonds and moves are net changes, since a like atom can drop into the hole. Only these products were tried.", "from_this_surface": [{"leaves_as": "InBr(g)", "its_unpaired_electrons_in_r²SCAN+rVV10": 0, "energy_eV": {"r²SCAN+rVV10": 1.95, "RPBE": 0.76, "rev-vdW-DF2": 1.42, "HSE06": 1.48}, "methods_on_the_sign": "they agree", "bonds_cut": {"In–In": 1, "In–P": 1, "In–Br": 1}, "net_bonds_gained_by_the_rest": {"In–Br": 1}, "its_ligands": "It had 1 of its 1 ligand already. For this product no atom was tried with its neighbours' ligands, which could cost less.", "atoms_tried": 5, "largest_move_of_the_rest_Å": 0.56}, {"leaves_as": "InBr₃(g)", "its_unpaired_electrons_in_r²SCAN+rVV10": 0, "energy_eV": {"r²SCAN+rVV10": 3.54, "RPBE": 1.77, "rev-vdW-DF2": 2.97, "HSE06": 2.73}, "methods_on_the_sign": "they agree", "bonds_cut": {"In–P": 3, "In–Br": 2}, "its_ligands": "It had 1 of its 3 ligands, and took 2 from other atoms.", "atoms_tried": 9, "largest_move_of_the_rest_Å": 0.68}, {"leaves_as": "PBr₃(g)", "its_unpaired_electrons_in_r²SCAN+rVV10": 0, "energy_eV": {"r²SCAN+rVV10": 5.02, "RPBE": 2.8, "rev-vdW-DF2": 3.61, "HSE06": 4.3}, "methods_on_the_sign": "they agree", "bonds_cut": {"In–P": 4, "In–Br": 3}, "net_bonds_gained_by_the_rest": {"In–In": 2, "In–Br": 1}, "its_ligands": "It had none of its 3 ligands, and took 3 from other atoms.", "atoms_tried": 1, "largest_move_of_the_rest_Å": 1.81, "with_the_rest_in_its_lowest_known_form": {"about": "Another calculation reached a lower structure of the remaining atoms, by taking PBr₃ off the surface with added Br (8 in the cell), in another structure of that surface. Getting there from this one may take several hops, which weren't calculated.", "energy_eV": {"r²SCAN+rVV10": 4.3, "RPBE": 2.42, "rev-vdW-DF2": 3.49, "HSE06": 3.57}}}], "from_the_starting_surface": [{"leaves_as": "In(g)", "its_unpaired_electrons_in_r²SCAN+rVV10": 1, "energy_eV": {"r²SCAN+rVV10": 5.54, "RPBE": 4.17, "rev-vdW-DF2": 4.62, "HSE06": 5.3}, "methods_on_the_sign": "they agree", "bonds_cut": {"In–P": 3}, "net_bonds_gained_by_the_rest": {"P–P": 2, "In–P": -2}, "atoms_tried": 2, "largest_move_of_the_rest_Å": 1.55, "with_the_rest_in_its_lowest_known_form": {"about": "Another calculation reached a lower structure of the remaining atoms, by taking InO off the surface with added O (1 in the cell). Getting there from this one may take several hops, which weren't calculated.", "energy_eV": {"r²SCAN+rVV10": 5.02, "RPBE": 3.9, "rev-vdW-DF2": 4.41, "HSE06": 4.75}}}]}, "the_modified_layer": {"about": "All in r²SCAN+rVV10, as means over each group. For the surface's own atoms, two numbers are the values before and after the modification. Bonds are judged by distance. A back bond joins two of the starting surface's atoms, other than H and terminal groups, and counts as broken once it's 25% longer or another atom has gone into it. ICOHP (more negative for a stronger covalent bond, and not a bond energy) and the bond order ICOBI come from our DFT code's own, still provisional projection, and compare only between bonds of the same elements. Bader's charges are left out where their basins are in doubt. Löwdin's depend on the projection, and show only trends.", "added_atoms": [{"atoms": "5 Br, bonded to 1 In", "height_over_those_Å": 1.94, "Bader_charge_e": -0.53, "Löwdin_charge_e": -0.24, "Br–In": {"length_Å": 2.492, "range_Å": [2.47, 2.56], "ICOHP_eV": -5.38, "ICOBI": 0.9}}, {"atoms": "3 Br, bonded to 2 In", "height_over_those_Å": 1.18, "Bader_charge_e": -0.51, "Löwdin_charge_e": -0.11, "Br–In": {"length_Å": 2.682, "range_Å": [2.63, 2.73], "ICOHP_eV": -3.64, "ICOBI": 0.59}}], "lowest_and_highest_added_atom_over_the_starting_top_Å": [-0.44, 3.72], "mean_distance_to_the_nearest_like_added_atom_Å": {"Br": 3.94}, "the_surface's_atoms": [{"atoms": "7 In, bonded to 1 Br of the added atoms", "rise_Å": 0.31, "Bader_charge_e": [0.9, 1.06], "change_of_Löwdin_charge_e": 0.03, "back_bonds_an_atom": {"before": 3.4, "kept": 2.6, "broken": 0.9, "new": {"P": 0.3, "In": 0.1}}, "kept_back_bonds": {"to": "P", "length_Å": [2.538, 2.569], "ICOHP_eV": [-4.62, -4.31], "ICOBI": [0.831, 0.753]}}, {"atoms": "1 In, bonded to 2 Br of the added atoms", "rise_Å": 0.58, "Bader_charge_e": [0.87, 1.15], "change_of_Löwdin_charge_e": 0.03, "back_bonds_an_atom": {"before": 3.0, "kept": 2.0, "broken": 1.0}, "kept_back_bonds": {"to": "P", "length_Å": [2.514, 2.555], "ICOHP_eV": [-4.81, -4.36], "ICOBI": [0.883, 0.777]}}, {"atoms": "1 lifted In, bonded to 2 Br of the added atoms", "rise_Å": 2.24, "Bader_charge_e": [0.87, 0.91], "change_of_Löwdin_charge_e": -0.05, "back_bonds_an_atom": {"before": 3.0, "kept": 0.0, "broken": 3.0, "new": {"In": 1.0, "P": 1.0}}}], "broken_back_bonds_in_the_cell": 10}, "levels_eV": {"about": "The edges are the highest filled and lowest empty levels on the mesh, from the vacuum over the top face. The whole slab's are often states of its untreated back, so the upper half's take only levels with a third or more of their weight above about the starting slab's middle, and can jump by 1 eV or more as a level crosses that share. They are a thin slab's, which may be surface states, and aren't the bulk's ionisation energy or electron affinity.", "edges": {"r²SCAN+rVV10": {"before": {"whole_slab": [-5.41, -4.01], "upper_half": [-5.41, -4.01]}, "after": {"whole_slab": [-6.54, -5.29], "upper_half": [-6.54, -5.29]}}, "HSE06": {"before": {"whole_slab": [-5.6, -3.83], "upper_half": [-5.6, -3.83]}, "after": {"whole_slab": [-6.8, -5.19], "upper_half": [-6.8, -5.19]}}}, "rise_of_the_vacuum_level_over_the_held_atoms'_potential": {"r²SCAN+rVV10": 1.39, "RPBE": 1.36, "rev-vdW-DF2": 1.32, "HSE06": 1.48}}, "other_structures": {"others_that_r²SCAN+rVV10_relaxed_to_within_0.01_to_0.2_eV_a_cell": 2, "some_with_other_sites_or_bonds (which needn't be the next lowest)": [{"r²SCAN+rVV10_energy_above_this_one_eV_a_cell": 0.41, "added_atoms": "4 Br bonded to 1 In; 4 Br bonded to 2 In. Broken bonds of the surface's own: 8. New ones: 6."}, {"r²SCAN+rVV10_energy_above_this_one_eV_a_cell": 0.44, "added_atoms": "4 Br bonded to 1 In; 3 Br bonded to 2 In; 1 Br bonded to 1 In and 1 P. Broken bonds of the surface's own: 6. New ones: 4."}, {"r²SCAN+rVV10_energy_above_this_one_eV_a_cell": 0.89, "added_atoms": "5 Br bonded to 1 In; 2 Br bonded to 2 In; 1 Br bonded to 1 P. Broken bonds of the surface's own: 3. New ones: 3."}]}, "structure": {"about": "Relaxed in r²SCAN+rVV10, in Cartesian Å, and without its 36 deepest atoms.", "cell": [[12.486, 0.0, 0.0], [0.0, 11.772, 0.0], [0.0, 0.0, 28.0]], "added": ["Br 7.40 2.57 14.49", "Br 4.74 5.24 12.97", "Br 4.14 10.44 12.66", "Br 8.36 10.39 12.61", "Br 0.01 10.38 12.60", "Br 2.18 7.48 10.67", "Br 10.18 7.38 10.65", "Br 6.21 7.22 10.34"], "others": ["In 6.91 3.74 12.37", "P 1.66 3.47 11.65", "P 10.80 3.50 11.64", "In 8.82 5.02 10.80", "In 4.19 0.26 10.76", "In 8.26 0.25 10.75", "P 12.47 4.55 10.71", "P 6.23 1.78 10.71", "In 3.40 5.12 10.70", "In 12.46 0.14 10.65", "P 10.42 1.66 10.46", "P 2.03 1.65 10.44", "P 4.17 10.46 8.63", "P 8.31 10.45 8.63", "P 12.47 10.31 8.61", "P 0.01 4.20 8.48", "In 6.24 8.96 8.47", "In 10.32 8.92 8.46", "In 6.29 2.93 8.46", "In 2.14 8.96 8.42", "P 4.16 4.36 8.41", "P 8.38 4.36 8.37", "In 10.37 2.80 8.20", "In 2.14 2.81 8.20"]}, "beyond_DFT": {"method": "The RPA is exact exchange and the random-phase approximation's correlation on PBEsol's orbitals, in our DFT code, as single points without spin on the r²SCAN+rVV10 structures, and rSE adds renormalised single excitations. The slabs have one shifted k-point, or 2×2 where that needed a large correction, and 10 Å or more of vacuum, and the response a cutoff of 200 eV, with our DFT code's own corrections for the mesh and that cutoff. A 2×2 mesh moved three such energies by at most 2%, and six with large corrections by 1 to 22% (about 0.02 eV at most). 400 eV moved three on Si(100) by about 1%. These values haven't been checked against measurements.", "k_mesh": "1×1", "reaction": "1/2 Br₂(g) → Br(surface)", "mean_from_the_starting_surface_eV": {"RPA": -1.63, "RPA+rSE": -1.74}}, "run_times": ["r²SCAN+rVV10 relaxation of the starting surface in our DFT code, with other functionals' single points (60 atoms): 1,436 s on 16 vCPUs (AMD EPYC 9755).", "r²SCAN+rVV10 relaxations of a gas in our DFT code, with other functionals' single points, 8 runs (1 to 4 atoms): 29 to 830 s each on 8 vCPUs (AMD EPYC, Intel Xeon).", "relaxations with the treatment undone, on the learned potential PET-MAD-S (1.6): 24 s on 16 vCPUs (AMD EPYC 9755).", "r²SCAN+rVV10 relaxations of the surfaces that products leave behind, in our DFT code, with other functionals' single points (59 atoms): 3,367 s on 16 vCPUs (AMD EPYC).", "HSE06 single points in our DFT code, from r²SCAN+rVV10's states (59 atoms): 3,872 s on 32 vCPUs (AMD EPYC 9755).", "basin hopping on the learned potentials PET-MAD-XS and PET-MAD-S (1.6), 3 runs (68 atoms): 711 to 1,160 s each on 16 vCPUs (Intel Xeon).", "random changes to structures, with no calculation: 5 s on 4 vCPUs (AMD EPYC).", "relaxations with a learned potential, and not DFT, 6 runs (68 atoms): 1 to 23 s each on one shared H100.", "r²SCAN+rVV10 relaxations of a coverage's candidates in our DFT code, with other functionals' single points, 4 runs (68 atoms): 1,029 to 4,524 s each on 16 vCPUs (AMD EPYC 9755, Intel Xeon, Intel Xeon 6975P-C).", "r²SCAN+rVV10 relaxations of the surfaces that products leave behind, in our DFT code, with other functionals' single points (64 atoms): 3,585 s on 32 vCPUs (AMD EPYC 9755).", "HSE06 single points in our DFT code, from r²SCAN+rVV10's states (68 atoms): 124 s on one H100.", "the RPA on PBEsol's orbitals, in our DFT code, 3 runs (2 to 68 atoms): 18 to 72 s each on one H100."]}